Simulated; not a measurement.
{"formula": "Ge", "space_group": "Fd-3m", "property": "point defect", "of": {"defect": "N on Ge's site", "site": ["Ge", "8a", 0.125, 0.125, 0.125]}, "method": {"name": "HSE06 supercell at one k-point, with the atoms held where r²SCAN left them after a search in PBEsol, and corrected for its size", "program": "VASP 6.6.1, with our DFT code for the band gap and the permittivities, and pydefect 0.10.1 for the correction", "known_error": "Twenty donors' levels were 0.13 eV from measured ones on average, but the eight deeper than 0.1 eV were 0.3 off and the worst 1.2."}, "notes": ["Only the nearest neighbours are listed, so longer bonds may be left out."], "caution": "Some of these results are doubtful; see the notes after them.", "values": {"host_band_gap_eV": 1.42, "stable_charges": [1, 0], "transition_levels": [{"charges": "+1/0", "above_valence_band_eV": null, "below_conduction_band_eV": null}]}, "structure": {"origin_choice": 2, "cell": {"a": 15.249}, "sites": [["Ge", "8a", 0.125, 0.125, 0.125], ["Ge", "32e", 0.2169, 0.2169, 0.2169], ["Ge", "96g", 0.0674, 0.0674, 0.3704]], "relaxed_in": "r²SCAN", "starting_structure": "a calculated one from the Materials Project"}, "ground_state": {"method": "r²SCAN", "program": "our DFT code", "energy_above_hull_meV_per_atom": 45, "magnetic_order": "none"}, "notes_on_the_results": {"notes": ["Charges from +1 to −1 were calculated, in a supercell of 68 atoms whose images lie 10.8 Å apart. There, at one mean-value k-point, away from Γ, VASP relaxed nine defect structures with PBEsol, and then, with r²SCAN, the best at each charge that the defect held. A relaxation stops, often at its first step in the second functional, once it is predicted to gain under 4 meV more in the first or 8 meV in the second, and that gain is counted. One that runs out of steps may have up to 50 meV left. The size correction (after Kumagai and Oba) uses a static permittivity of 11.6. Of three sites it is on the one that is lowest at a charge of +1, by 0.29 and 0.73 eV in PBEsol. Its other charges were started only there, and on another site its levels may differ.", "VASP then ran HSE06 on three of the defect's structures and on the perfect cell, with the atoms held. Those are the states that were stable in r²SCAN or might become so, and the hybrid hasn't tested any other charge. The valence-band top is the perfect cell's highest level, moved by r²SCAN's step from its k-point to the true top, and the gap of 1.4 eV is HSE06's by our DFT code.", "A carrier is widely spread in the hybrid. In so small a cell its exchange with itself and the size correction then make its level too deep, so that isn't settled.", "As the Fermi level rises through the gap, the defect's charge goes from +1 to 0. (+1/0) isn't settled, and came out 1.33 eV above the valence-band top and 0.09 eV below the conduction-band bottom. No negative state was found to be stable in the gap (though the crossing (0/−1) lies only 0.24 eV inside the conduction band).", "Counting from the valence-band top, the study from r²SCAN's energies, in the same gap, has (+1/0) at 1.37 eV.", "At a charge of +1, it has 4 Ge at 2.11 Å, where Ge had 4 Ge at 2.43 Å. At a charge of 0, with one unpaired electron and 41% of the atoms' spin on one N and four Ge, it has 4 Ge at 2.11 Å, where Ge had 4 Ge at 2.43 Å.", "At a charge of 0 a carrier has a wide orbital, which in so small a cell gains up to 0.07 eV too much by exchange with itself, so it may be bound that much less.", "The remaining notes are on the crystal's structure and ground state.", "Another structure of this formula, a measured one (COD 9011999) in space group Fd-3m too but with its atoms arranged differently, lies 44 meV per atom below the crystal.", "At its size, the gap in r²SCAN is typically 20 to 40% too narrow, by our tests, and can be under half the real one."]}, "run_times": {"this_property": ["Our DFT code, r²SCAN single point (34 atoms, 16 k-points): 17 s on 4 vCPUs (AMD EPYC).", "Our DFT code, HSE06 single point with band energies (34 atoms, 16 k-points, bands at 1 k-point): 1.9 min on 32 vCPUs (AMD EPYC).", "Our DFT code, r²SCAN single point with band energies (34 atoms, 3×3×3 k-mesh, bands at 4 k-points): 10 s on 16 vCPUs (AMD EPYC).", "Our DFT code, r²SCAN DFPT Γ-point phonons, permittivity and Born charges with their ground state (34 atoms, 3×3×3 k-mesh, 4×4×4 k-mesh for the density and further k-points of its own for the field's response): 4.8 min on 16 vCPUs (AMD EPYC).", "pydefect, finite-size charge corrections, 11 runs: 2 to 3 s each on 4 vCPUs (AMD EPYC), summing to 30 s.", "Its runs, timed or not, include those on the perfect crystal, and the semilocal search for the defect's structures."]}}